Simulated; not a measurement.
{"formula": "OsC3O3I2", "space_group": "C2/m", "property": "band gap under pressure", "method": {"name": "r²SCAN+rVV10, from cells of slightly less and more volume with the shape and atoms relaxed, at 0 K", "program": "dft", "known_error": "In our tests of r²SCAN on nine mostly stiff crystals without moments, the gap's dE/d ln V was on average 1.0 eV from the measured one and its dE/dP 7 meV per GPa, though a soft crystal's error per GPa can be many times that."}, "notes": ["Its molecules, chains or layers are only weakly bound to one another, so the modulus, and any slope per GPa, is rough.", "The slopes leave out spin–orbit coupling, which can change them.", "The remaining notes are on the crystal's structure and ground state.", "In a crystal of molecules, the gap in r²SCAN+rVV10 was typically 35 to 45% narrower than by G₀W₀ in our tests.", "With spin–orbit coupling a gap in r²SCAN+rVV10 is usually too narrow, so it needn't be nearer the real one than the gap without."], "caution": "Some of these results are doubtful; see the notes after them.", "structure": {"cell": {"a": 10.949, "b": 7.734, "c": 9.567, "beta": 107.82}, "sites": [["Os", "4i", 0.07, 0, 0.2264], ["C", "4i", 0.242, 0, 0.2202], ["C", "8j", 0.0986, 0.1819, 0.365], ["O", "4i", 0.3468, 0, 0.2227], ["O", "8j", 0.1118, 0.2969, 0.4429], ["I", "4g", 0, 0.2411, 0], ["I", "4i", 0.1798, 0, 0.7617]], "relaxed_in": "r²SCAN+rVV10", "starting_structure": "a calculated one from the Materials Project"}, "values": {"gap_slope_with_pressure_meV_per_GPa": -65.1, "gap_slope_with_log_volume_eV": 0.68, "least_direct_gap_slope_with_log_volume_eV": 0.81, "hydrostatic_bulk_modulus_GPa": 10.5}, "ground_state": {"method": "r²SCAN+rVV10", "program": "dft", "energy_above_hull_meV_per_atom": 39, "band_gap_eV": 2.25, "band_gap_with_spin_orbit_eV": 2.02, "magnetic_order": "none"}, "notes_on_the_results": {"notes": ["With 2% less and more volume (steps of 0.02 in ln V), and the shape and atoms relaxed, the pressure changes by +0.23 and −0.19 GPa, which is a bulk modulus of 10.5 GPa. Each 1% of volume changes a by 0.34%, b by 0.33% and c by 0.31%, and the angles too.", "The r²SCAN+rVV10 gap changes by −14 meV when squeezed and by +14 meV when stretched, so dE/d ln V is 0.68 eV and dE/dP is −65.1 meV per GPa.", "The least direct gap changes by −16 meV when squeezed and by +16 meV when stretched, so its dE/d ln V is 0.81 eV and its dE/dP is −77.0 meV per GPa.", "A slope of under 1 eV in the volume is within the method's error, so even its sign is unsure."]}, "run_times": {"this_property": ["r²SCAN+rVV10 relaxation in a fixed cell, 9 runs (18 atoms, 96 k-points): from 15 s (5 steps) to 78 s (7 steps) on 16 vCPUs, summing to 5.1 min.", "r²SCAN+rVV10 single point with band energies, 3 runs (18 atoms, 30 k-points, bands at 37 k-points): 6 to 13 s each on 16 vCPUs, summing to 31 s.", "Together these used 90 vCPU-minutes."]}}